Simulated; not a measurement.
{"formula": "Sc4Te5Se", "space_group": "C2/m", "property": "lattice thermal conductivity", "of": {"temperature_K": 300}, "method": {"name": "the phonons' Boltzmann equation with three-phonon, four-phonon and isotope scattering but none by electrons, and wave-like tunnelling between branches, on forces from r²SCAN+rVV10", "program": "The DFT code, phono3py 4.13 and FourPhonon 1.3, with our own scripts for the force constants", "known_error": "In our test on six metals, against the lattice's part in published calculations that have the electrons' scattering, three came within 15% and three were about 2 to 4 times too high, and four carbides and nitrides that we checked for their high values were 4 to 9 times too high."}, "notes": ["The crystal is taken as perfectly ordered, and any mixing of its elements on one kind of site, as in a solid solution, would usually lower the conductivity, and greatly if their masses differ widely.", "The conductivity is a mean over directions, for the perfect lattice as it is at 0 K, whether or not that survives to this temperature.", "The force constants were fitted to the forces in 142 randomly displaced supercells, without the long-range forces of Born charges, which need a gap.", "The strongest bonds set the cubic forces' share, which says little of a loosely held atom.", "The carriers' medians are weighted by the heat that each mode carries, and that of the free path needn't be the product of the other two. These medians follow whichever modes still carry the heat, so more scattering can raise them.", "The carriers' speed along a direction is only its part that way, and the figures that name no direction are of the mean.", "Branches are counted from the lowest at each wavevector.", "The phonons' mesh has 918 wavevectors, and a listed mode's share of the heat is that of all its equivalent wavevectors together. The modes nearest Γ also stand for the longer waves that the mesh misses, so their shares, and those of the lowest frequencies, depend on the mesh.", "Tunnelling between branches is in the conductivity, and is left out of the shares of the heat and of the medians.", "An element's sites are numbered in the order in which the structure lists them.", "The heat capacity and the diffusivity too are the vibrations' alone.", "The supercells' electrons are smeared by 0.2 eV, which weakens any anomaly that comes from the Fermi surface.", "Wavevectors q are in the reciprocal axes of the conventional cell.", "The values leave out spin–orbit coupling."], "structure": {"cell": {"a": 17.683, "b": 4.023, "c": 8.208, "beta": 102.94}, "sites": [["Sc", "4i", 0.1662, 0, 0.5882], ["Sc", "4i", 0.4974, 0, 0.2512], ["Te", "2a", 0, 0, 0], ["Te", "4i", 0.335, 0, 0.6698], ["Te", "4i", 0.3349, 0, 0.1662], ["Se", "2c", 0, 0, 0.5]], "relaxed_in": "r²SCAN+rVV10", "starting_structure": "a calculated one from the Alexandria database"}, "values": {"conductivity_W_per_m_K": 2.7, "conductivity_by_axis_W_per_m_K": {"a": 2.3, "b": 4.1, "c": 1.8}, "principal_conductivities_W_per_m_K": [1.7, 2.3, 4.1], "isotopically_pure_conductivity_W_per_m_K": 2.8, "conductivity_in_100_nm_grains_W_per_m_K": 1.9, "conductivity_by_axis_within_one_100_nm_grain_W_per_m_K": {"a": 1.5, "b": 3.0, "c": 1.1}, "frequency_below_which_heat_is_carried_in_100_nm_grains_cm-1": {"50%": 52, "90%": 128}, "percent_of_heat_by_the_lowest_three_branches_in_100_nm_grains": 56, "lattice_thermal_diffusivity_mm2_per_s": 1.9, "isochoric_heat_capacity_MJ_per_m3_K": 1.4, "heat_carriers": {"median_free_path_nm": 27, "median_speed_km_per_s": 1.7, "median_lifetime_ps": 16, "percent_of_heat_capacity_that_carries_half_the_heat": 1.6}, "heat_carriers_along_the_best_direction": {"median_speed_km_per_s": 1.3, "median_lifetime_ps": 13, "percent_of_heat_capacity_that_carries_half_the_heat": 2.4}, "heat_carriers_along_the_worst_direction": {"median_speed_km_per_s": 1.2, "median_lifetime_ps": 28, "percent_of_heat_capacity_that_carries_half_the_heat": 0.32}, "frequency_below_which_heat_is_carried_cm-1": {"50%": 40, "90%": 104}, "percent_of_heat_by_frequency_cm-1": {"0 to 20": 21, "20 to 40": 28, "40 to 60": 21, "60 to 80": 15, "80 to 100": 3, "100 to 120": 3, "120 to 140": 2, "140 to 160": 1, "160 to 180": 1, "over 180": 4}, "percent_of_heat_by_branch": {"1": 25, "2": 24, "3": 19, "4": 6, "5": 6, "6": 3, "7 to 30": 17}, "modes_that_carry_the_most_heat": [{"branch": 2, "at": "q = (0, 1/17, 1/9)", "equivalent_wavevectors": 4, "frequency_cm-1": 15, "speed_km_per_s": 2.1, "lifetime_ps": 210, "percent_of_heat": 3.3}, {"branch": 1, "at": "q = (0, 1/17, 1/9)", "equivalent_wavevectors": 4, "frequency_cm-1": 14, "speed_km_per_s": 2.1, "lifetime_ps": 180, "percent_of_heat": 2.8}, {"branch": 2, "at": "q = (1/3, 0, 0)", "equivalent_wavevectors": 2, "frequency_cm-1": 14, "speed_km_per_s": 2.1, "lifetime_ps": 210, "percent_of_heat": 2.5}, {"branch": 1, "at": "q = (1/3, 0, 0)", "equivalent_wavevectors": 2, "frequency_cm-1": 13, "speed_km_per_s": 2.0, "lifetime_ps": 200, "percent_of_heat": 2.1}, {"branch": 3, "at": "q = (0, 1/17, 0)", "equivalent_wavevectors": 2, "frequency_cm-1": 19, "speed_km_per_s": 3.9, "lifetime_ps": 56, "percent_of_heat": 1.7}, {"branch": 1, "at": "q = (0, 0, 1/9)", "equivalent_wavevectors": 2, "frequency_cm-1": 9, "speed_km_per_s": 2.0, "lifetime_ps": 230, "percent_of_heat": 1.7}, {"branch": 1, "at": "q = (1/3, 1/17, 1/9)", "equivalent_wavevectors": 4, "frequency_cm-1": 21, "speed_km_per_s": 2.0, "lifetime_ps": 110, "percent_of_heat": 1.5}, {"branch": 3, "at": "q = (0, 0, 1/9)", "equivalent_wavevectors": 2, "frequency_cm-1": 16, "speed_km_per_s": 3.4, "lifetime_ps": 61, "percent_of_heat": 1.3}], "heat_capacity_weighted_anharmonic_linewidth_percent_of_frequency": 1.7, "cubic_forces_at_classical_thermal_displacements_percent_of_harmonic": 20, "four_phonon_percent_of_heat_carrying_phonons_scattering": 7, "tunnelling_percent_of_conductivity": 4}, "ground_state": {"method": "r²SCAN+rVV10", "program": "dft", "energy_above_hull_meV_per_atom": 90, "magnetic_order": "none"}, "notes_on_the_results": {"notes": ["The direction of the lowest principal value lies 5° from the normal to a and b.", "In r²SCAN+rVV10 the crystal has no gap, or one of under 0.1 eV. Heat that electrons carry, which is most of a good metal's, is left out, and so is their scattering of phonons. In our test, InAs, InSb and black phosphorus, whose calculated gaps are under 0.1 eV, came within 13% of their measured conductivities. Cu, TiC and θ-TaN came within 15% of the lattice's part in published calculations that have that scattering, but W was 4 times as high. Al was about 2 to 3.5 times as high as published even without it. TiN, HfN, TaC and NbC, which were checked for their high values, were 4 to 9 times as high as published lattice parts.", "The conductivity would be 8% higher without four-phonon scattering, and 1% lower in the relaxation-time approximation.", "Our own correction for the longest sound waves, which phono3py's mesh samples poorly, gives 10% of the conductivity.", "The grains' walls are taken to scatter every phonon. The conductivity in grains includes 0.11 W/(m K) of tunnelling, which was calculated again with the walls' scattering added to the modes' widths. The values by axis within one grain include tunnelling.", "Tunnelling isn't calculated again for the mean values without four-phonon scattering and with one isotope of each element, but is held at 0.11 W/(m K).", "By the fitted force constants, the lowest optical mode at Γ is 55 cm⁻¹, moving the atoms mostly along a, with 93% of its kinetic energy on Te (83% on Te1); and the lowest mode of the waves that double the cell, at q = (1, 0, 1/2), is 28 cm⁻¹, with 92% of its kinetic energy on Te (42% on Te1 and 26% on Te2). Under 40 cm⁻¹ the fit can be off by tens of cm⁻¹, and can hide a weak instability. A mode can be low because its atoms are heavy, so these shares needn't show which atom is held most loosely.", "A separate calculation of its harmonic spectrum, by frozen waves, found no imaginary mode at its own wavevectors."]}, "run_times": {"this_property": ["Drawing of randomly displaced supercells: 2 s on 4 vCPUs (AMD EPYC).", "r²SCAN+rVV10 single point, 146 runs: from 15 s (30 atoms, 18 k-points) to 1.8 min (50 atoms, 40 k-points) on 16 vCPUs, summing to 89 min.", "phono3py and FourPhonon, phonon Boltzmann transport with three-phonon scattering and randomly sampled four-phonon processes, after a fit of force constants to given forces (10 atoms, 918 three-phonon q-points): 5.7 min on 16 vCPUs (Intel Xeon).", "Together these used 25 vCPU-hours."]}}